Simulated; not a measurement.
{"material": "amorphous Be₀.₈La₀.₂O₁.₁ on GaN", "family": "amorphous insulators on GaN and silicon carbide", "design": {"channel": "GaN", "host": "Be", "guest": "La", "share": 0.2, "nitrogen": 0}, "what": "one cell of amorphous Be₀.₈La₀.₂O₁.₁", "formula": "Be48La12O66", "method": "Quenched from the melt with the learned potential PET-MAD, which also gave the vibrations, and relaxed with its cell in r²SCAN (our DFT code). The gap with vibrations is from one snapshot, so its difference from the gap at rest is noisy. A gap is at Γ. It passes over one filled level for every 20 anions, and up to as many empty ones that are spread over fewer than ten atoms. The optical permittivity is from r²SCAN in VASP.", "check_against_measurements": {"summary": "Barriers for holes were compared with 18 photoemission values from three groups, mostly of simple oxides on GaN. A change of insulator within one group's values was 0.63 eV off, against 1.03 eV for predicting no change, but among the metal oxides alone it was hardly better than predicting no change. Barriers for electrons failed the same check (1.6 eV off, no better than no change), and oxynitrides, the interface's own dipole and the other properties are unchecked.", "properties": {"barrier for holes": {"bar": "missed, with an error in a change of 0.63 eV, where 0.5 was allowed and predicting no change gives 1.03", "least_change_taken_as_resolved": "0.65 eV"}}, "failed": {"barrier for electrons": "an error in a change of 1.63 eV, against a bar of 0.50 and 1.60 for predicting no change"}}, "known_limit": "Against 12 measured cases on GaN and SiC, ten of this method's conduction edges were within about 0.8 eV, as often high as low. MgO's was about 3 eV too low, and that of an oxide of Al and Ti 1.5 eV too high. So a change in the barrier for electrons between insulators was no better than predicting none.", "caveats": ["By our own rule, a cell is partly crystallised if its cations' strongest Bragg peak is over half a perfect crystal's. Glassy ones have 0.15 to 0.4 of it, and some lie between.", "The hybrid's gaps of these glasses can miss those of real films by about 2 eV either way. Silica's is 9.9 eV against a measured 8.9 (Afanas'ev and Stesmans, 2000), and MgO's barriers on GaN are 2.3 eV for holes and 0.1 for electrons, against a measured 1.2 and 2.8 (Supardan and colleagues, 2019)."], "quench_ps": 15.3, "partly_crystallised": false, "density_g_cm3": 3.883, "optical_permittivity_zz": 3.142, "gap_ev": {"r2scan": 4.648, "hse06": 5.816, "dielectric_dependent_pbe0": 7.201, "dielectric_dependent_pbe0_with_vibrations": 6.766}, "cations": {"Be": {"anions_around": 3.625, "median_bond_angstrom": 1.611}, "La": {"anions_around": 7.083, "median_bond_angstrom": 2.535}}, "largest_force_left_ev_angstrom": 0.024, "structure_from_learned_potential": {"lattice_angstrom": [[11.051, 0.0, 0.0], [0.0, 11.051, 0.0], [0.0, 0.0, 11.051]], "sites_fractional": [["O", 0.6133, 0.9846, 0.7782], ["Be", 0.0044, 0.4322, 0.1824], ["O", 0.3685, 0.4776, 0.9306], ["Be", 0.4724, 0.116, 0.2556], ["O", 0.4151, 0.9884, 0.6129], ["O", 0.1432, 0.8822, 0.9827], ["O", 0.3869, 0.6832, 0.3604], ["O", 0.3899, 0.1214, 0.3777], ["Be", 0.6515, 0.3641, 0.0673], ["Be", 0.2876, 0.5666, 0.6193], ["O", 0.4847, 0.4771, 0.325], ["O", 0.2442, 0.3376, 0.8091], ["O", 0.9874, 0.5537, 0.1169], ["O", 0.441, 0.5383, 0.5633], ["Be", 0.0355, 0.1469, 0.494], ["O", 0.9086, 0.5445, 0.5004], ["Be", 0.7072, 0.6429, 0.3793], ["O", 0.8862, 0.9815, 0.0656], ["Be", 0.9584, 0.5672, 0.3671], ["Be", 0.3043, 0.6838, 0.0763], ["Be", 0.8737, 0.6408, 0.1518], ["Be", 0.6785, 0.1993, 0.2043], ["Be", 0.42, 0.6728, 0.5031], ["Be", 0.0165, 0.5649, 0.98], ["Be", 0.2578, 0.1898, 0.367], ["Be", 0.646, 0.8209, 0.5233], ["O", 0.8258, 0.597, 0.2904], ["Be", 0.7775, 0.5969, 0.5527], ["Be", 0.4655, 0.2846, 0.6278], ["Be", 0.9386, 0.0675, 0.7463], ["O", 0.3916, 0.592, 0.1418], ["O", 0.2601, 0.3299, 0.0941], ["O", 0.6841, 0.4253, 0.1981], ["O", 0.0461, 0.7429, 0.6267], ["Be", 0.1821, 0.7955, 0.6198], ["O", 0.6941, 0.219, 0.0659], ["O", 0.1828, 0.144, 0.2556], ["O", 0.8597, 0.9478, 0.7272], ["O", 0.6629, 0.9532, 0.5692], ["Be", 0.5516, 0.0315, 0.6338], ["La", 0.3655, 0.9045, 0.4076], ["O", 0.6932, 0.8363, 0.946], ["O", 0.4932, 0.3712, 0.1001], ["O", 0.9781, 0.1419, 0.6208], ["Be", 0.0842, 0.0494, 0.2896], ["Be", 0.9426, 0.9046, 0.1799], ["Be", 0.1501, 0.3815, 0.0286], ["Be", 0.1795, 0.8663, 0.1294], ["O", 0.8421, 0.1826, 0.7934], ["Be", 0.2338, 0.4705, 0.8586], ["O", 0.0419, 0.0507, 0.8444], ["O", 0.5633, 0.1734, 0.6475], ["O", 0.514, 0.7759, 0.5338], ["La", 0.9701, 0.8346, 0.4558], ["O", 0.7909, 0.5905, 0.6923], ["La", 0.6352, 0.2337, 0.848], ["O", 0.2049, 0.4447, 0.5734], ["O", 0.3893, 0.1332, 0.1292], ["La", 0.8081, 0.3744, 0.3828], ["Be", 0.1596, 0.0276, 0.9368], ["O", 0.1759, 0.9147, 0.5215], ["Be", 0.3941, 0.2654, 0.0669], ["Be", 0.3858, 0.3466, 0.8524], ["Be", 0.4492, 0.2604, 0.3914], ["O", 0.6723, 0.5269, 0.467], ["O", 0.9838, 0.0767, 0.3858], ["La", 0.2214, 0.0697, 0.6755], ["O", 0.7497, 0.6358, 0.0832], ["Be", 0.4123, 0.4784, 0.0625], ["O", 0.4972, 0.9845, 0.9823], ["O", 0.1619, 0.1968, 0.482], ["O", 0.8397, 0.9287, 0.2896], ["O", 0.9405, 0.7666, 0.1419], ["O", 0.0072, 0.4339, 0.3177], ["O", 0.3255, 0.7221, 0.9392], ["Be", 0.5358, 0.4713, 0.4621], ["O", 0.7714, 0.2667, 0.5667], ["O", 0.7928, 0.1759, 0.2787], ["O", 0.0565, 0.6682, 0.3387], ["Be", 0.8593, 0.2097, 0.655], ["Be", 0.245, 0.3137, 0.5041], ["La", 0.9384, 0.8502, 0.9031], ["O", 0.6841, 0.4128, 0.9382], ["Be", 0.5448, 0.3837, 0.2346], ["O", 0.6135, 0.6674, 0.2674], ["O", 0.1489, 0.1152, 0.0491], ["O", 0.329, 0.2598, 0.6118], ["O", 0.078, 0.9273, 0.2274], ["La", 0.2493, 0.5299, 0.3261], ["Be", 0.4007, 0.0885, 0.9361], ["Be", 0.4364, 0.9855, 0.1173], ["O", 0.4304, 0.2293, 0.9246], ["Be", 0.4849, 0.5137, 0.6967], ["Be", 0.259, 0.3606, 0.6779], ["Be", 0.7035, 0.5688, 0.1979], ["Be", 0.8569, 0.0634, 0.3211], ["O", 0.2875, 0.7018, 0.5687], ["O", 0.224, 0.8428, 0.7535], ["O", 0.528, 0.9804, 0.2308], ["Be", 0.6374, 0.2467, 0.5574], ["Be", 0.3706, 0.6045, 0.8595], ["La", 0.7066, 0.6091, 0.8779], ["O", 0.5347, 0.3242, 0.4971], ["Be", 0.0584, 0.6975, 0.1966], ["O", 0.2904, 0.0393, 0.8716], ["O", 0.4989, 0.6208, 0.7872], ["La", 0.0049, 0.5619, 0.6895], ["La", 0.4337, 0.8229, 0.7355], ["O", 0.7529, 0.7383, 0.4814], ["Be", 0.4798, 0.6139, 0.2716], ["Be", 0.1588, 0.2299, 0.1365], ["O", 0.1896, 0.7177, 0.1481], ["O", 0.0424, 0.3209, 0.1053], ["La", 0.9204, 0.1674, 0.0042], ["Be", 0.7275, 0.9571, 0.694], ["O", 0.4849, 0.3789, 0.7402], ["O", 0.3034, 0.935, 0.1597], ["Be", 0.2564, 0.0707, 0.1461], ["Be", 0.6068, 0.9371, 0.9092], ["Be", 0.2279, 0.8167, 0.8924], ["O", 0.5559, 0.2373, 0.278], ["O", 0.3116, 0.326, 0.3782], ["O", 0.2651, 0.569, 0.7595], ["La", 0.6895, 0.8494, 0.1594], ["O", 0.9454, 0.6368, 0.8876], ["O", 0.1199, 0.4823, 0.9405]]}, "structure_after_r2scan": {"lattice_angstrom": [[10.844, 0.161, 0.109], [0.161, 11.108, -0.029], [0.109, -0.029, 11.204]], "sites_fractional": [["O", 0.607, 0.9833, 0.7793], ["Be", 0.0067, 0.4365, 0.1805], ["O", 0.3682, 0.4762, 0.9304], ["Be", 0.4713, 0.1165, 0.2559], ["O", 0.4146, 0.9891, 0.6119], ["O", 0.1445, 0.8865, 0.9852], ["O", 0.381, 0.6824, 0.3618], ["O", 0.3882, 0.1219, 0.3776], ["Be", 0.6523, 0.3627, 0.0659], ["Be", 0.289, 0.5683, 0.6202], ["O", 0.4833, 0.477, 0.3253], ["O", 0.2452, 0.3377, 0.807], ["O", 0.9965, 0.559, 0.1173], ["O", 0.4429, 0.5379, 0.5639], ["Be", 0.0352, 0.1416, 0.4974], ["O", 0.9131, 0.5396, 0.4981], ["Be", 0.7085, 0.6396, 0.3781], ["O", 0.8804, 0.9806, 0.0676], ["Be", 0.9615, 0.5666, 0.366], ["Be", 0.3081, 0.6865, 0.0741], ["Be", 0.8747, 0.6408, 0.1538], ["Be", 0.6797, 0.2011, 0.202], ["Be", 0.418, 0.6727, 0.5011], ["Be", 0.0158, 0.5669, 0.9792], ["Be", 0.2533, 0.1928, 0.3662], ["Be", 0.6484, 0.8174, 0.5217], ["O", 0.8286, 0.5914, 0.2888], ["Be", 0.7781, 0.5927, 0.5507], ["Be", 0.4678, 0.281, 0.6247], ["Be", 0.938, 0.0703, 0.7528], ["O", 0.3983, 0.5949, 0.1381], ["O", 0.2549, 0.3317, 0.0975], ["O", 0.6855, 0.4227, 0.1961], ["O", 0.0429, 0.743, 0.6258], ["Be", 0.1782, 0.7982, 0.6229], ["O", 0.6945, 0.2185, 0.0644], ["O", 0.1762, 0.1474, 0.2569], ["O", 0.8589, 0.9533, 0.7359], ["O", 0.6669, 0.9452, 0.5742], ["Be", 0.5512, 0.0298, 0.6355], ["La", 0.3645, 0.9057, 0.4086], ["O", 0.6948, 0.8321, 0.9412], ["O", 0.4919, 0.3704, 0.1009], ["O", 0.984, 0.1355, 0.6262], ["Be", 0.0793, 0.0518, 0.2913], ["Be", 0.9377, 0.9069, 0.1819], ["Be", 0.1458, 0.3801, 0.0262], ["Be", 0.1796, 0.8702, 0.129], ["O", 0.844, 0.1904, 0.7926], ["Be", 0.2325, 0.4704, 0.8568], ["O", 0.0413, 0.054, 0.8501], ["O", 0.5694, 0.1703, 0.644], ["O", 0.5142, 0.7747, 0.5267], ["La", 0.969, 0.8358, 0.4556], ["O", 0.7865, 0.5872, 0.6896], ["La", 0.6349, 0.2361, 0.8462], ["O", 0.205, 0.4473, 0.5764], ["O", 0.3885, 0.1358, 0.1334], ["La", 0.8148, 0.373, 0.3796], ["Be", 0.1608, 0.0288, 0.9391], ["O", 0.1734, 0.9161, 0.5244], ["Be", 0.3925, 0.2658, 0.0695], ["Be", 0.3847, 0.344, 0.8527], ["Be", 0.4499, 0.2587, 0.3916], ["O", 0.6739, 0.524, 0.4646], ["O", 0.9787, 0.0756, 0.3917], ["La", 0.2187, 0.0742, 0.6799], ["O", 0.751, 0.6324, 0.085], ["Be", 0.4164, 0.4808, 0.0588], ["O", 0.4988, 0.9856, 0.9871], ["O", 0.1568, 0.2024, 0.4812], ["O", 0.8331, 0.9318, 0.2918], ["O", 0.9357, 0.7683, 0.1468], ["O", 0.0179, 0.436, 0.3135], ["O", 0.3273, 0.7213, 0.9374], ["Be", 0.5362, 0.4689, 0.461], ["O", 0.7798, 0.2667, 0.5633], ["O", 0.7964, 0.1785, 0.2737], ["O", 0.0568, 0.6695, 0.3369], ["Be", 0.8647, 0.2117, 0.6557], ["Be", 0.2422, 0.316, 0.505], ["La", 0.9397, 0.8518, 0.9036], ["O", 0.6832, 0.4126, 0.939], ["Be", 0.5437, 0.3827, 0.2337], ["O", 0.6136, 0.6662, 0.2702], ["O", 0.1496, 0.1177, 0.0512], ["O", 0.3292, 0.2591, 0.6084], ["O", 0.0742, 0.9315, 0.2271], ["La", 0.2483, 0.5264, 0.3183], ["Be", 0.4022, 0.0871, 0.9354], ["Be", 0.4378, 0.9881, 0.1193], ["O", 0.4284, 0.228, 0.9271], ["Be", 0.4888, 0.5106, 0.6948], ["Be", 0.2625, 0.3625, 0.6775], ["Be", 0.7038, 0.5654, 0.1978], ["Be", 0.8524, 0.0642, 0.3239], ["O", 0.2896, 0.7047, 0.5756], ["O", 0.2188, 0.844, 0.7564], ["O", 0.5294, 0.9811, 0.2308], ["Be", 0.6442, 0.2435, 0.5547], ["Be", 0.3712, 0.6025, 0.858], ["La", 0.7079, 0.608, 0.8805], ["O", 0.5385, 0.3208, 0.4944], ["Be", 0.0588, 0.6996, 0.196], ["O", 0.293, 0.0387, 0.871], ["O", 0.5015, 0.6161, 0.7854], ["La", 0.0044, 0.5599, 0.6861], ["La", 0.4331, 0.8182, 0.7285], ["O", 0.756, 0.7322, 0.479], ["Be", 0.4797, 0.6146, 0.2737], ["Be", 0.1535, 0.2323, 0.1375], ["O", 0.1905, 0.7225, 0.1458], ["O", 0.0342, 0.3231, 0.1032], ["La", 0.918, 0.1675, 0.0087], ["Be", 0.7267, 0.9546, 0.6984], ["O", 0.4845, 0.3753, 0.7367], ["O", 0.3039, 0.9374, 0.1597], ["Be", 0.2551, 0.0728, 0.1479], ["Be", 0.6055, 0.9349, 0.9082], ["Be", 0.2291, 0.8187, 0.8933], ["O", 0.554, 0.2372, 0.2761], ["O", 0.3101, 0.3268, 0.3789], ["O", 0.2655, 0.5678, 0.7598], ["La", 0.6894, 0.847, 0.156], ["O", 0.9432, 0.6388, 0.8883], ["O", 0.1158, 0.4781, 0.937]]}, "run_times": ["r²SCAN and HSE06 on the channel's crystal in our DFT code (4 atoms): 11 s on 16 vCPUs (Intel Xeon).", "melt, quench and vibrations of the glass with PET-MAD, 6 runs (126 atoms): 3,064 to 4,142 s each on 4 vCPUs (AMD EPYC).", "r²SCAN relaxation of the glass in our DFT code, 6 runs (126 atoms): 111 to 193 s each on 16 vCPUs (AMD EPYC, Intel Xeon).", "levels of the glass in our DFT code, once with HSE06 and twice with dielectric-dependent PBE0, 6 runs (126 atoms): 184 to 277 s each on 16 vCPUs (AMD EPYC, Intel Xeon).", "melt and quench of the insulator on the channel with PET-MAD, 10 runs (324 atoms): 1,222 to 2,664 s each on 16 vCPUs (AMD EPYC, Intel Xeon).", "r²SCAN relaxation of the stack in our DFT code, 10 runs (414 atoms): 381 to 1,903 s each on 16 vCPUs (Intel Xeon)."]}